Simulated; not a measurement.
{"formula": "Nb2Cr4Si3C3", "space_group": "C2/c", "property": "plasma frequency and Fermi velocity", "method": {"name": "r²SCAN", "program": "The DFT code and BoltzTraP2 26.3.1", "known_error": "In our tests on 28 metals, its plasma frequencies missed the measured ones by 13% in the median and were mostly too high, most of all in the magnets Fe and FeSn, at 1.7 and 2.6 times the measured."}, "notes": ["BoltzTraP2 interpolated the bands from 1587 irreducible k-points. The sums over the Fermi surface are at 300 K, without spin–orbit coupling. The plasma frequency is Drude's, unscreened. All electrons are taken to have one mean free path λ, which isn't calculated. Correlations that make electrons heavier are left out.", "These are the figures of the magnetic order that is given, and can change much with that order.", "The remaining notes are on the crystal's structure and ground state.", "r²SCAN puts the magnetic metals Cr, Fe and Co too low in energy beside many of their compounds, so one that has been made can seem unstable, most of all where that element is among its competing phases.", "r²SCAN can give a metal moments that are too large, or that the real one lacks, and can choose the wrong order."], "structure": {"cell": {"a": 8.792, "b": 5.065, "c": 12.499, "beta": 103.65}, "sites": [["Nb", "8f", 0.044, 0.0824, 0.8842], ["Cr", "8f", 0.111, 0.4124, 0.084], ["Cr", "8f", 0.2242, 0.4172, 0.416], ["Si", "4e", 0, 0.4702, 0.25], ["Si", "8f", 0.2215, 0.1355, 0.2494], ["C", "4c", 0.25, 0.25, 0], ["C", "8f", 0.0835, 0.2504, 0.5001]], "relaxed_in": "r²SCAN", "starting_structure": "a calculated one from the Open Quantum Materials Database"}, "values": {"plasma_frequency_eV": 2.21, "rms_fermi_velocity_1e5_m_per_s": 1.96, "resistivity_times_mean_free_path_1e-16_ohm_m2": 21.4, "lowest_plasma_frequency_eV": 2.04, "highest_plasma_frequency_eV": 2.46, "resistivity_times_mean_free_path_along_best_axis_1e-16_ohm_m2": 17.8, "resistivity_times_mean_free_path_along_worst_axis_1e-16_ohm_m2": 24.0}, "ground_state": {"method": "r²SCAN", "program": "dft", "energy_above_hull_meV_per_atom": 82, "magnetic_order": "antiferromagnetic"}, "notes_on_the_results": {"notes": ["The plasma frequency is 2.46 eV at 20° from the normal to the bc plane, 2.11 along b and 2.04 at 20° from c, with a root mean square of 2.21. On their own k-mesh, these sums have 0.55 states per eV and atom at the Fermi level.", "The resistivity times λ is 17.8 × 10⁻¹⁶ Ω m² at 20° from the normal to the bc plane, 23.6 at 10° from [10−1] and 24.0 along b, with a harmonic mean of 21.4."]}, "run_times": {"this_property": ["r²SCAN single point with band energies, 10 runs (24 atoms, 405 k-points, spin-polarised): from 1.8 min (bands at 86 k-points) to 5.0 min (bands at 529 k-points) on 16 vCPUs, summing to 31 min.", "BoltzTraP2, band interpolation and Boltzmann transport, 4 runs (24 atoms, 18 bands): from 4 s (86 irreducible k-points) to 15 s (1,587 irreducible k-points) on 4 vCPUs (AMD EPYC), summing to 28 s.", "Together these used 8.3 vCPU-hours."]}}